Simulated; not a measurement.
{"formula": "KW3Cl9", "space_group": "P-31m", "property": "effective masses", "method": {"name": "r²SCAN+U without spin–orbit coupling or phonons, as the bare bands' conductivity masses, averaged over each edge's carriers at 300 K", "program": "The DFT code and BoltzTraP2 26.3.1"}, "notes": ["A carrier's mass is the harmonic mean over directions.", "The distance to the next band is the least at one k-point, among the states within 0.1 eV of the edge.", "The masses are averaged over magnetic domains.", "Spin–orbit coupling on its heavy atoms can change the masses markedly.", "The moments are held in their order, which a real crystal may have lost at 300 K. Another order, even of nearly the same energy, can halve or double a heavy mass.", "These masses can depend strongly on the U, and with the same U two codes differed by a quarter in one of our tests. Real carriers in such a crystal may hop as small polarons, which are left out.", "The remaining notes are on the crystal's structure and ground state.", "The gap in r²SCAN+U may be too narrow, but a U on Mo or W can also open a gap in a crystal that is really a metal.", "The magnetic orders were compared without spin–orbit coupling, which is strong on W, and can change which is lowest.", "r²SCAN+U can choose the wrong magnetic order, or give one to a crystal that really has none."], "caution": "Some of these results are doubtful; see the notes after them.", "values": {"electron_mass_mₑ": 14, "electron_masses_by_direction_mₑ": {"in the ab plane": 18, "along c": 9.4}, "electron_density_of_states_mass_mₑ": 10, "effective_density_of_conduction_states_at_300_K_per_cm3": 8.3e+20, "conduction_bottom_at": "M", "distance_to_the_next_conduction_band_of_its_spin_eV": 0.29, "hole_mass_mₑ": 6.3, "hole_masses_by_direction_mₑ": {"in the ab plane": 7.3, "along c": 4.9}, "hole_density_of_states_mass_mₑ": 4.2, "effective_density_of_valence_states_at_300_K_per_cm3": 2.1e+20, "valence_top_at": "L", "distance_to_the_next_valence_band_of_its_spin_eV": 0.02}, "structure": {"cell": {"a": 9.466, "c": 8.687}, "sites": [["K", "2c", "1/3", "2/3", 0], ["W", "6k", 0.1908, 0, 0.3531], ["Cl", "6j", 0.2091, 0.7909, 0.5], ["Cl", "6k", 0.2091, 0, 0.8229], ["Cl", "6k", 0.4004, 0, 0.191]], "relaxed_in": "r²SCAN+U (U = 3 eV on W)", "starting_structure": "a measured one from the Crystallography Open Database"}, "ground_state": {"method": "r²SCAN+U", "program": "dft", "energy_above_hull_meV_per_atom": 140, "magnetic_order": "antiferromagnetic"}, "notes_on_the_results": {"notes": ["HSE06 puts the conduction bottom at Γ, so the electrons' masses may differ from these.", "The remaining notes are on the crystal's structure and ground state.", "Its volume ends 6% larger than in the measured structure from which it began, which is beyond the usual error.", "An estimate puts this formula's other structure higher. It rests on a stored DFT result in the DFT code's r²SCAN+U.", "The lowest calculated mixture of competing phases rests on the fitted energy of W, with which that metal's compounds are usually off by 0.1 eV for each of its atoms, and seldom by over 0.3. Alloys and other metal-rich compounds of W are left out in r²SCAN+U, and one of them might lower the mixture.", "In its magnetic order, a distortion shifts atoms by up to 0.09 Å, which is averaged out in the structure that is given.", "A U works against bonds between atoms of Mo or W, and favours moments in their place: in our tests with r²SCAN, it removed the pairs of MoO₂'s measured structure, and took the real La₂Mo₂O₇ from 9 to 67 meV per atom above the hull. Here such atoms have moments and lie near enough to bond, so those moments, the structure and any gap may be false, and the crystal may seem more stable than it is."], "on_the_method": {"known_error": "We have no test on magnets or on bands as narrow as its electrons' and holes', whose masses depend strongly on the functional and the U, and whose real carriers often hop as small polarons."}}, "run_times": {"this_property": ["r²SCAN+U single point with band energies, 4 runs (26 atoms, 64 k-points, spin-polarised): from 1.9 min (bands at 46 k-points) to 5.5 min (bands at 320 k-points) on 16 vCPUs (AMD EPYC), summing to 17 min.", "BoltzTraP2, band interpolation and Boltzmann transport (26 atoms, 16 bands, 302 irreducible k-points): 5 s on 4 vCPUs (Intel Xeon).", "Together these used 4.5 vCPU-hours."]}}